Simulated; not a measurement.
{"formula": "ZrVF6", "space_group": "Fm-3m", "property": "lattice thermal conductivity", "of": {"temperature_K": 600}, "method": {"name": "the phonons' Boltzmann equation with three-phonon, four-phonon and isotope scattering but none by spins, and wave-like tunnelling between branches, on forces from r²SCAN+U", "program": "The DFT code, phono3py 4.13 and FourPhonon 1.3, with our own scripts for the force constants", "known_error": "In our tests near 300 K, some in PBEsol, crystals that were too anharmonic for this method or had imaginary modes came out at 0.3 to 4 times the measured value."}, "notes": ["Wavevectors q are in the reciprocal axes of the conventional cell.", "The remaining notes are on the crystal's structure and ground state.", "In our tests on five chlorides and bromides, the gap in r²SCAN with a U was up to 1.5 eV too narrow. We have tested no fluoride, whose gap may be several eV too narrow.", "r²SCAN+U can choose the wrong magnetic order, or give one to a crystal that really has none."], "caution": "Some of these results are doubtful; see the notes after them.", "structure": {"cell": {"a": 8.162}, "sites": [["Zr", "4a", 0, 0, 0], ["V", "4b", 0.5, 0.5, 0.5], ["F", "24e", 0.2467, 0, 0]], "relaxed_in": "r²SCAN+U (U = 1 eV on V)", "starting_structure": "a measured one from the Crystallography Open Database"}, "values": {"conductivity_W_per_m_K": null}, "ground_state": {"method": "r²SCAN+U", "program": "dft", "energy_above_hull_meV_per_atom": 2, "magnetic_order": "antiferromagnetic"}, "notes_on_the_results": {"notes": ["The conductivity isn't settled, since at 600 K the calculated widths of its phonons are on average 21.1% of their frequencies, counting none as over 100%, and we trust this perturbation theory only up to 8%. Without four-phonon scattering, whose calculated rates are unsure once they are so high, the mean width would be 9.5%. The fitted force constants give no imaginary phonon.", "The solution itself came to 1.34 W/(m K), as a mean over directions. That and the figures below may be far off, and count as no values. In our tests, crystals that were too anharmonic mostly came out at 0.4 to 0.9 times their measured conductivities, but CuI at 4 times. The force constants were fitted to the forces in 32 randomly displaced supercells, with Born charges found by perturbation theory with PBEsol+U, on the crystal as relaxed in that, with a U of 2.4 eV on V.", "The forces are those of the antiferromagnetic state that was calculated, at 0 K. Its spins then have less symmetry than the crystal, so the fit averages the force constants over their domains, and misses the harmonic forces by 1.3%. Heat that the spins carry is left out, and so is their scattering of phonons. That scattering would lower the lattice's part, above all where the spins are disordered. In our test at 300 K, MnF₂, MnO and MnTe, and NiO and Fe₂O₃ with a U, came out at 0.7 to 1.4 times their measured conductivities, but Cr₂O₃ at 3.4 times.", "The heat capacity is 2.32 MJ/(m³ K). In displacements as large as classical thermal motion's, the cubic forces are 28% of the harmonic ones. The strongest bonds set that figure, which says little of a loosely held atom. Over all the modes, most of which carry little heat, the phonons' widths are on average 21.1% of their frequencies, and would be 9.5% without four-phonon scattering. Four-phonon collisions make 37% of the scattering of those that carry the heat.", "Half of the heat is carried by phonons below 96 cm⁻¹, and nine tenths below 305, in a spectrum that reaches 638 and whose widest gap runs from 359 to 519. Half is carried by free paths of over 0.83 nm, in modes that hold 9.7% of the heat capacity. Half is carried by phonons that are faster than 3.4 km/s, and half by those that live longer than 0.23 ps. These medians follow whichever modes still carry the heat, so more scattering can raise them.", "By frequency, in steps of 50 cm⁻¹ from zero, the shares of the heat are 10, 43, 14, 5, 12, 5 and 11%, with 1% above 350. By branch, counted from the lowest at each wavevector, the first 6 carry 13, 17, 13, 7, 6 and 8%, and the other 18 together 36%.", "These are the 8 modes with the largest shares of the heat on this mesh of 1,331 wavevectors, each with its number of equivalent wavevectors, its frequency, speed and lifetime, and their joint share: branch 6 at q = (1/11, 1/11, 1/11), ×8, 36 cm⁻¹, 5.5 km/s, 1.1 ps, 1.8%; branch 1 at q = (7/11, 5/11, 1/11), ×48, 71 cm⁻¹, 3.6 km/s, 0.58 ps, 1.2%; branch 2 at q = (9/11, 3/11, 1/11), ×48, 71 cm⁻¹, 3.5 km/s, 0.58 ps, 1.2%; branch 1 at q = (3/11, 3/11, 1/11), ×24, 44 cm⁻¹, 5.5 km/s, 0.45 ps, 1.2%; branch 2 at q = (7/11, 3/11, 1/11), ×48, 63 cm⁻¹, 3.9 km/s, 0.43 ps, 1.1%; branch 2 at q = (5/11, 3/11, 1/11), ×48, 53 cm⁻¹, 4.4 km/s, 0.32 ps, 1.1%; branch 2 at q = (5/11, 1/11, 1/11), ×24, 48 cm⁻¹, 3.6 km/s, 0.95 ps, 1.1%; branch 3 at q = (10/11, 2/11, 0), ×24, 86 cm⁻¹, 5.2 km/s, 0.42 ps, 1.0%. The modes nearest Γ also stand for the longer waves that the mesh misses, so their shares, and those of the lowest frequencies, depend on the mesh. The four-phonon rates are sampled at random, so the lifetime and share of a mode that is scattered mostly that way can be far off.", "It would be 99% higher without four-phonon scattering, the same with one isotope of each element, and 6% lower by relaxation times, which treat every collision as resisting the flow. The rise without four-phonon scattering is more than those collisions' share suggests, partly since it rests on modes with little other scattering, which are sampled coarsely. Tunnelling between modes gives 43% of it, or 0.58 W/(m K), which is left out of the shares of the heat above. In grains of 100 nm, whose walls scatter every phonon, it is 1.33 W/(m K), or 99% as much. Of the heat in those grains, tunnelling aside, half is carried below 96 cm⁻¹ and nine tenths below 305, and the lowest three branches carry 43%. Tunnelling isn't calculated again for the mean values without four-phonon scattering, with one isotope of each element and in grains, but is held at 0.58 W/(m K).", "By the fitted force constants, the lowest optical mode at Γ is 15 cm⁻¹, with 100% of its kinetic energy on F; and the lowest mode of the waves that double the cell, at X, is 16 cm⁻¹, moving the atoms mostly across the wavevector, with 100% of its kinetic energy on F. Under 40 cm⁻¹ the fit can be off by tens of cm⁻¹, and can hide a weak instability.", "At 600 K its phonons are strongly damped. Heat then also shifts their frequencies, which is left out, and can change the value by a third or more.", "In its harmonic spectrum, by frozen waves, a mode at Γ or on the zone's boundary is too soft, beside the calculation's noise, to be sure of its frequency or that it's real."]}, "run_times": {"this_property": ["Drawing of randomly displaced supercells: 1 s on 4 vCPUs (AMD EPYC).", "r²SCAN+U single point, 36 runs (spin-polarised): from 14 s (48 atoms, 6 k-points) to 51 s (80 atoms, 6 k-points) on 16 vCPUs (AMD EPYC), summing to 16 min.", "PBEsol+U single point, 2 runs (16 atoms, spin-polarised): 10 s (36 k-points) and 14 s (150 k-points) on 4 vCPUs (AMD EPYC).", "PBEsol+U relaxation (16 atoms, 36 k-points, spin-polarised, 5 steps): 15 s on 4 vCPUs (AMD EPYC).", "PBEsol+U single point with band energies, 2 runs (16 atoms, 150 k-points, spin-polarised): 10 s (bands at 51 k-points) and 14 s (bands at 66 k-points) on 16 vCPUs (AMD EPYC).", "PBEsol+U DFPT permittivity and Born charges with their ground state (16 atoms, 64 k-points, 64-point k-mesh for the field's response in a reduced basis, spin-polarised): 2.0 min on 16 vCPUs (AMD EPYC).", "phono3py and FourPhonon, phonon Boltzmann transport with three-phonon scattering and randomly sampled four-phonon processes, after a fit of force constants to given forces (8 atoms, 1,331 three-phonon q-points): 78 s on 16 vCPUs (AMD EPYC).", "Together these used 5.2 vCPU-hours."]}}